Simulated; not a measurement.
{"formula": "LiInS2", "space_group": "Pna2_1", "property": "relaxed structure and ground state", "method": {"name": "optB88-vdW", "program": "VASP 6.6.1", "in_general": "The crystal is relaxed with density functional theory in VASP, a plane-wave PAW code, using optB88-vdW, a nonlocal van der Waals functional, with spin. DFT starts from a learned potential's guess (PET-MAD or PET-OMat) where that lies near the starting structure, and from the starting structure too where the guess goes far. A few collinear magnetic orders are tried wherever a moment survives, and the relaxation keeps the starting symmetry unless such an order lowers it. All this is at 0 K, for perfectly ordered crystals, without zero-point energy, spin–orbit coupling or a Hubbard U. VASP gives the energies, forces and stresses, and our own optimiser moves the atoms and the cell, with the stress corrected for the finite cutoff."}, "values": {"volume_Å3_per_atom": 22.97, "density_g_per_cm3": 3.36, "formation_energy_eV_per_atom": -1.032, "band_gap_eV": 2.12, "least_direct_gap_eV": 2.12, "magnetic_order": "none"}, "structure": {"cell": {"a": 6.947, "b": 8.075, "c": 6.553}, "sites": [["Li", "4a", 0.0854, 0.1243, 0], ["In", "4a", 0.0823, 0.6256, 0.0018], ["S", "4a", 0.0834, 0.6306, 0.3836], ["S", "4a", 0.0806, 0.12, 0.3714]], "relaxed_in": "optB88-vdW", "starting_structure": "a measured one from the Crystallography Open Database", "before_relaxation": {"space_group": "Pna2_1", "cell": {"a": 6.887, "b": 8.05, "c": 6.474}, "sites": [["Li", "4a", 0.0912, 0.1121, 0], ["In", "4a", 0.0805, 0.6256, 0.0119], ["S", "4a", 0.0802, 0.6296, 0.3923], ["S", "4a", 0.0842, 0.1263, 0.3862]]}}, "measured": ["Measured at an unlisted temperature: a = 6.887 Å, b = 8.050 Å and c = 6.474 Å (Doklady Akademii Nauk SSSR 280, 398, 1985; COD 1508502). The relaxed volume is 2.4% larger. In the measured cell, the relaxed fractional coordinates put every atom within 0.12 Å of its measured place."], "notes_on_the_results": {"notes": ["Relaxed LiInS₂: space group Pna2_1, 16 atoms in the primitive cell, 22.97 Å³ per atom, 3.36 g/cm³", "Neighbours: Li has 4 S (2 at 2.42, 1 at 2.43 and 1 at 2.44 Å) [LiS₄ tetrahedron]. In has 4 S (2 at 2.49 and 2 at 2.50 Å) [InS₄ tetrahedron]. S1 has 2 Li at 2.42 Å and 2 In at 2.49 and 2.50 Å. S2 has 2 Li at 2.43 and 2.44 Å and 2 In at 2.49 and 2.50 Å. The shortest Li–In distance is 4.00 Å.", "Formation energy: −1.032 eV per atom, from bcc Li (space group Im-3m), tetragonal In (space group I4/mmm) and orthorhombic S₈ (space group Fddd).", "Magnetism: no moments survive from a start with parallel spins.", "Band gap (optB88-vdW): 2.12 eV, direct, at Γ."]}, "run_times": {"this_calculation": ["VASP, optB88-vdW single point, 2 runs (16 atoms): 75 s (72 k-points) and 84 s (3×3×3 k-mesh, spin-polarised, light settings) on 32 vCPUs.", "The learned potential PET-OMat, finite-difference Hessian to precondition DFT's relaxation (16 atoms): 9 s on 4 vCPUs (Intel Xeon).", "VASP, optB88-vdW relaxation (16 atoms, 3×3×3 k-mesh, 3 steps): 2.1 min on 32 vCPUs (Intel Xeon).", "VASP, optB88-vdW single point with band energies (16 atoms, 36 k-points, bands at 70 k-points): 2.5 min on 32 vCPUs (Intel Xeon).", "Together these used 3.9 vCPU-hours."]}}